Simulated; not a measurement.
{"formula": "SrCu2Ga", "space_group": "R-3m", "property": "surface energy and work function", "of": {"face": "(0 0 0 1)", "terminations": ["Sr, with Cu at 2.32 Å beneath it as cut", "Cu, with Ga at 0.34 Å beneath it as cut"]}, "method": {"name": "r²SCAN on a slab", "program": "dft", "known_error": "In our r²SCAN tests, work functions were 0.2 eV too low on average and up to 0.7 (37 faces of 16 crystals), and five elements' mean surface energies within 21% of measurement; compounds' are untested."}, "notes": ["The surface stress is rough: in our test on one face of a metal, it went from 0.8 to 1.9 N/m with the mesh and the thickness.", "The cut breaks 25.7 Sr–Cu (3.01 to 3.37 Å) and 19.3 Sr–Ga (3.62 Å) bonds per nm², for the two new faces together.", "The slab's two sides differ, so its energy and stress are their means, and any pair of numbers is in the order of the terminations.", "The slab is bare and stoichiometric. A learned potential (PET-OMat) chose its cut and starting positions, from which r²SCAN relaxed it, with its middle held. A reconstruction may have been missed, and no other thickness was tried."], "structure": {"cell": {"a": 4.239, "c": 15.982}, "sites": [["Sr", "3a", 0, 0, 0], ["Cu", "6c", 0, 0, 0.1882], ["Ga", "3b", 0, 0, 0.5]], "relaxed_in": "r²SCAN", "starting_structure": "a measured one from the Crystallography Open Database", "slab": {"atoms": 12, "thickness_A": 16.0, "surface_cell": {"a": 4.24, "b": 4.24, "gamma": 120.0}}}, "values": {"mean_surface_energy_J_per_m2": 0.86, "work_function_eV": [3.05, 4.62], "mean_tensile_surface_stress_averaged_over_directions_N_per_m": 0.1, "outer_atoms_move_out_from_slab_middle_A": [{"Sr": -0.12}, {"Cu": -0.14}]}, "ground_state": {"method": "r²SCAN", "program": "dft", "energy_above_hull_meV_per_atom": 0, "magnetic_order": "none"}, "notes_on_the_results": {"notes": ["Another cut of this face gives 0.92 J/m²."]}, "run_times": {"this_property": ["The learned potential PET-OMat, first guess at the structure, which DFT may not use (4 atoms): 8 s on 4 vCPUs (Intel Xeon).", "The learned potential PET-OMat, screening and relaxations of candidate slabs, 3 runs (at most 112 atoms): from 24 s (1 face) to 95 s (13 faces) on 16 vCPUs, summing to 2.4 min.", "r²SCAN relaxation in a fixed cell, 5 runs (cell with vacuum): from 14 s (12 atoms, 81 k-points, 4 steps) to 85 s (32 atoms, 36 k-points, 5 steps) on 16 vCPUs (AMD EPYC), summing to 3.5 min.", "r²SCAN single point, 4 runs: from 15 s (4 atoms, 13×13×13 k-mesh) to 72 s (4 atoms, 3,211 k-points) on 4 vCPUs (AMD EPYC), summing to 3.1 min.", "r²SCAN single point, 6 runs: from 25 s (8 atoms, 1,352 k-points) to 55 s (32 atoms, 65 k-points, cell with vacuum) on 16 vCPUs (AMD EPYC), summing to 4.1 min.", "Together these used 2.9 vCPU-hours.", "These runs were for 5 cuts of its faces together."]}}